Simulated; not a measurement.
{"formula": "BaCu2O3", "space_group": "Cmmm", "property": "dielectric response", "method": {"name": "PBEsol+U (U = 7 eV on Cu) perturbation theory, at 0 K, in its magnetic order and averaged over that order's domains", "program": "dft", "known_error": "In our tests of PBEsol on magnetic insulators, nearly all with a U, the electronic permittivity was typically 17% above the measured one (17 crystals, whose mean errors ran from 5 to 40%), and the static one typically 15% off, mostly too high, and at worst by about 43% (19, many measured at room temperature)."}, "notes": ["The indices and the reflectance, at normal incidence, hold well below the gap and above the vibrations, and the polarisability is by Clausius and Mossotti's relation. A single permittivity is a mean over directions, and the single index and the reflectance follow from the mean electronic permittivity. The principal indices are listed lowest first, and the birefringence is their spread.", "Tensors have x along a and y in the plane of a and b, and a Born tensor is that of the atom at its site's listed position, with a row for each direction of the field. An element's sites are numbered in the structure's order.", "The listed frequencies are harmonic, at Γ and transverse, with each degenerate set given once. Stability away from Γ wasn't calculated.", "The remaining notes are on the crystal's structure and ground state.", "r²SCAN can choose the wrong magnetic order, or give one to a crystal that really has none."], "caution": "Some of these results are doubtful; see the notes after them.", "structure": {"cell": {"a": 3.969, "b": 11.589, "c": 3.894}, "sites": [["Ba", "2a", 0, 0, 0], ["Cu", "4j", 0, 0.3357, 0.5], ["O", "2c", 0.5, 0, 0.5], ["O", "4j", 0, 0.1736, 0.5]], "relaxed_in": "r²SCAN", "starting_structure": "a calculated one, made by putting other elements into a structure from the Materials Project or the Crystallography Open Database and relaxing it with the learned potential PET-OMat"}, "values": {"static_permittivity": 14.8, "electronic_permittivity": 7.79, "ionic_permittivity": 6.97, "refractive_index": 2.79, "principal_refractive_indices": [1.922, 2.694, 3.525], "birefringence": 1.602, "reflectance_below_the_gap": 0.223, "electronic_polarisability_Å3_per_formula_unit": 14.6, "static_permittivity_tensor": [[20.2, 0, 0], [0, 12.4, 0], [0, 0, 11.7]], "electronic_permittivity_tensor": [[12.4, 0, 0], [0, 7.26, 0], [0, 0, 3.7]], "born_charges_e": [{"site": "Ba", "mean": 2.85, "tensor": [[2.42, 0, 0], [0, 2.7, 0], [0, 0, 3.44]]}, {"site": "Cu", "mean": 1.76, "tensor": [[2.72, 0, 0], [0, 2.29, 0], [0, 0, 0.26]]}, {"site": "O1", "mean": -2.28, "tensor": [[-1.87, 0, 0], [0, -3.15, 0], [0, 0, -1.81]]}, {"site": "O2", "mean": -2.05, "tensor": [[-2.99, 0, 0], [0, -2.07, 0], [0, 0, -1.08]]}], "infrared_active_frequencies_cm-1": [104, 118, 132, 134, 246, 247, 451, 519, 577], "permittivity_that_each_adds": [0.28, 0.51, 0.95, 1.54, 0.84, 0.92, 1.16, 0.3, 0.47], "other_optical_frequencies_cm-1": [130, 188, 208, 290, 504, 532], "highest_polar_longitudinal_frequency_cm-1": 647}, "ground_state": {"method": "r²SCAN", "program": "dft", "energy_above_hull_meV_per_atom": 11, "magnetic_order": "antiferromagnetic"}, "notes_on_the_results": {"notes": ["Perturbation theory here doesn't take r²SCAN with spin, so the crystal was relaxed again in PBEsol+U, with a U of 7 eV on Cu. These results are for that crystal, and the structure that is given is the one from which it began. The new cell is 1.3% smaller, and its gap on the k-mesh is 1.12 eV.", "Of the 6.97 that the ions add to the mean permittivity, 1.54 comes from the vibration at 134 cm⁻¹ (kinetic energy 67% O, 22% Ba and 11% Cu), 1.16 from that at 451 cm⁻¹ (81% O and 19% Cu) and 0.95 from that at 132 cm⁻¹ (56% Ba, 32% Cu and 12% O). The lowest vibration that adds 0.1 or more is at 104 cm⁻¹ (39% O, 33% Ba and 27% Cu), and adds 0.28. The polar vibrations' mean frequency, weighted by what each adds and taken over inverse squares, is 171 cm⁻¹.", "The lowest optical vibration's kinetic energy is 39% O, 33% Ba and 27% Cu, and the highest one's 88% O and 12% Cu.", "With so narrow a gap the electronic permittivity can be far off.", "Whether it has a gap depends on its magnetic state, since it is a metal in at least one other that was tried.", "The structure's symmetry forbids piezoelectricity.", "A separate calculation in HSE06, on the structure that is given, gave a mean electronic permittivity of 4.56. HSE06 was usually the nearer to measurement in our tests on magnets, so this record's electronic permittivity and indices may be too high by more than its known error says. But with so narrow a gap HSE06's can be far off too.", "The remaining notes are on the crystal's structure and ground state.", "Without a U, the gap in r²SCAN of a compound with moments on an open d shell can be several times too narrow."]}, "run_times": {"this_property": ["PBEsol+U single point, 4 runs (12 atoms, spin-polarised): from 4 s (36 k-points, light settings) to 17 s (48 k-points) on 4 vCPUs (AMD EPYC), summing to 36 s.", "PBEsol+U single point (12 atoms, 245 k-points, spin-polarised): 17 s on 16 vCPUs (AMD EPYC).", "PBEsol+U search for the lowest filling of the orbitals, 2 runs (12 atoms, 18 k-points, spin-polarised, light settings): 3 to 5 s each on 4 vCPUs (AMD EPYC).", "PBEsol+U relaxation (12 atoms, 48 k-points, spin-polarised, 7 steps): 52 s on 4 vCPUs (AMD EPYC).", "PBEsol+U single point with band energies, 3 runs (12 atoms, 245 k-points, spin-polarised): from 14 s (bands at 102 k-points) to 28 s (bands at 75 k-points) on 16 vCPUs, summing to 57 s.", "PBEsol+U DFPT Γ-point phonons, permittivity and Born charges with their ground state (12 atoms, 147 k-points, spin-polarised): 21 min on 16 vCPUs (AMD EPYC).", "Together these used 6.0 vCPU-hours."]}}